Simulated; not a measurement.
{"formula": "K3In2RhO6", "space_group": "C2/m", "property": "band gap", "method": {"name": "HSE06, without phonons or spin–orbit coupling, but for the values that name the coupling", "program": "dft", "known_error": "In our tests on 13 compounds of Ru, Rh or Os without moments, to which it gave under 2.3 eV, HSE06's gap was always wider than the measured one, by 0.35 eV on average."}, "notes": ["If this gap lies between the filled and the empty d levels of Rh, excitations within that shell can absorb light far below it.", "Coordinates of k are in the reciprocal axes of the conventional cell."], "values": {"band_gap_eV": 3.33, "gap_type": "indirect", "valence_top_at": "zone-boundary point k = (0, 1, 0.5)", "conduction_bottom_at": "Γ", "least_direct_gap_eV": 3.52, "least_direct_gap_at": "Γ", "band_gap_with_spin_orbit_eV": 3.3}, "structure": {"cell": {"a": 5.66, "b": 9.802, "c": 6.278, "beta": 107.47}, "sites": [["K", "2a", 0, 0, 0], ["K", "4g", 0, 0.3356, 0], ["In", "4h", 0, 0.1668, 0.5], ["Rh", "2d", 0, 0.5, 0.5], ["O", "4i", 0.241, 0, 0.6808], ["O", "8j", 0.22, 0.3404, 0.6814]], "relaxed_in": "r²SCAN", "starting_structure": "a calculated one from the Alexandria database"}, "ground_state": {"method": "r²SCAN", "program": "dft", "energy_above_hull_meV_per_atom": 13, "band_gap_eV": 2.14, "magnetic_order": "none"}, "notes_on_the_results": {"notes": ["The gap with spin–orbit coupling is HSE06's, less the 0.03 eV that the coupling takes from the gap in r²SCAN on this structure."]}, "run_times": {"this_property": ["HSE06 single point with band energies (12 atoms, 63 k-points, bands at 10 k-points): 26 s on 16 vCPUs (Intel Xeon).", "r²SCAN+SOC single point with band energies (12 atoms, 63 k-points, with a search for the band edges over many further k-points): 27 s on 16 vCPUs (Intel Xeon).", "Together these used 14 vCPU-minutes.", "Of these, the runs added for a study of the band edges with spin–orbit coupling (methods run: r²SCAN+SOC) used 7.2 vCPU-minutes.", "A calculation may also rest on runs that weren't added for it."]}}